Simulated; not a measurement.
{"material": "amorphous SiO₂", "defect": "Ir in place of Si", "method": "These results are calculated by density functional theory, in the hybrid HSE06 unless a key names another functional. The film is modelled by 6 periodic cells, with no surface, which were chosen from 12 for a low energy, a wide gap and few dangling bonds. First the learned potential PET-MAD-S 1.6 quenched them from the melt at about 80 K/ps, with springs to keep hot anions from pairing. r²SCAN then aged each by keeping whichever of over 100 local disturbances lowered it, and r²SCAN+rVV10 relaxed it to zero stress. Plain r²SCAN then relaxed its atoms once more. Each site is a random Si atom of a cell. The film only relaxes about the defect, and isn't melted or annealed with it, so an impurity that was there during growth may be bonded otherwise. Our plane-wave PAW DFT code relaxed each charge at fixed volume and spin, first in r²SCAN (500 eV) from distorted starts and from the neighbouring charges' structures, and then in HSE06 (450 eV) from the best of those, at the k-point (¼, ¼, ¼), with Γ too for the band edges. Spin–orbit coupling and zero-point motion are left out. Charged cells have Kumagai and Oba's correction, and vertical levels that of Gake et al., both in our own code, with the film's dielectric constants from perturbation theory in r²SCAN, at Γ in one to three of its cells.", "known_error": "In our tests, mostly on vacancies, H and main-group guests in oxides and nitrides, a site's thermodynamic level in HSE06 moved by 0.05 eV in VASP at the same structures (root mean square), by 0.2 in a cell four times as large, and by 0.2 with 60% more starts, which moved a mean of six sites by 0.1. Most hardly moved, and a few by 1 eV or more. Those starts moved HSE06's vertical levels by 0.4 eV, and formation energies in both HSE06 and r²SCAN by 0.2, apart from two sites in Si₃N₄. Where we compared them, HSE06's gaps of such cells lay from about 1.5 eV under measured ones (SiO₂ and AlN) to about 1 over (Nb₂O₅), so whether a level near an edge is in a real film's gap isn't settled.", "check_against_measurements": "In HSE06, eleven vertical levels in amorphous oxides were 0.9 eV from measured absorption, photoemission and detrapping energies (root mean square), which misses our bar of 0.6, though an absorption also has the attraction that these leave out. The error in a change was 1.2 eV, against 2.1 for predicting none. HSE06's thermodynamic levels in two silicate glasses failed against redox potentials in melts: under 80% of pairs were in order, and changes were worse than predicting none. A melt compensates each charge and these cells don't, and the errors follow the defect's charge, by about 1 eV for each unit.", "warnings": ["Some of these results are doubtful; see the notes after them."], "definitions": "A level is the Fermi level at which two relaxed charges are equal in energy, whatever barrier lies between them. A vertical level keeps the atoms of its first charge, and has no attraction between electron and hole. Each method's edges are its own highest filled and lowest empty levels of the same cell with nothing added. They can be tail states, and they and the film's own traps can lie on the miscoordinated atoms that a fast quench leaves. U is the level at which a charge gains an electron less that at which it loses one. It is given only at sites where every carrier is on or beside the defect, and the spin on the Ir changes in both steps with no bond between anions made or broken, so its mean needn't be the difference of the mean levels. A carrier counts as spread if under about half of it lies in a sphere of 15 atoms' volume. So small a cell can't hold a shallow, hydrogen-like state. A state with no unpaired electron is spin-restricted. Each method has its own state of each charge, which is the lowest that it found, except that one with a spread carrier has to be 0.7 eV lower to count, and one with a carrier trapped elsewhere 0.5 eV. Charges that weren't tried can be lower, as the film itself can trap further carriers. A bond is any contact within 0.45 Å of the covalent radii's sum that no third atom bridges at over 80°. Formation energies have the Fermi level at the method's own valence edge, and exchange atoms with fcc Ir and Si. They leave out what the glass itself gained, where undoing the defect shows a gain. If the Ir held all the change, its formal valence would be the charge plus 4. An atom's spin or share is that in its Voronoi cell.", "charges_tried": ["+1", "0", "−1", "−2"], "charges_left_out_as_too_large_for_the_cell": ["−3"], "site": "3 of 6", "place_angstrom": [2.36, 0.97, 8.18], "bonds_of_the_Si_that_was_there_in_r2scan": "O at 1.60, O at 1.61, O at 1.61, O at 1.61 Å", "the_host_cells_atoms_by_number_of_bonds_in_r2scan": {"O": {"2": 72}, "Si": {"4": 36}}, "structure_before_relaxing_made_from_the_r2scan_host": {"lattice_angstrom": [[11.573, 0.278, -0.173], [0.278, 11.647, -0.398], [-0.173, -0.398, 12.012]], "positions_angstrom": {"O1": [11.55, 1.8, 0.83], "O2": [6.22, 11.76, 7.34], "O3": [9.06, 4.94, 7.55], "O4": [9.46, 1.67, 4.5], "O5": [2.82, 9.29, 10.07], "O6": [7.83, 0.16, 9.58], "O7": [5.97, 9.45, 3.18], "O8": [5.04, 8.09, 9.3], "O9": [9.36, 8.62, 0.98], "O10": [10.92, 0.62, 6.37], "O11": [7.13, 5.08, 9.16], "O12": [0.29, 8.32, 0.13], "O13": [6.18, 2.17, 6.28], "O14": [11.46, 4.52, 8.47], "O15": [6.84, 6.25, 6.73], "O16": [9.42, 6.23, 2.07], "O17": [9.95, 2.42, 8.13], "O18": [7.97, 3.73, 5.26], "O19": [4.25, 6.67, 6.3], "O20": [4.4, 7.66, 2.12], "O21": [3.64, 11.32, 11.55], "O22": [7.16, 9.54, 8.37], "O23": [1.06, 10.72, 11.32], "O24": [9.03, 8.34, 3.58], "O25": [0.81, 1.28, 8.5], "O26": [10.84, 4.31, 1.14], "O27": [2.21, 3.88, 9.85], "O28": [11.27, 8.5, 5.04], "O29": [9.69, 3.98, 3.41], "O30": [7.28, 8.12, 10.61], "O31": [9.84, 0.25, 11.17], "O32": [7.1, 7.46, 2.0], "O33": [9.38, 9.54, 9.69], "O34": [6.67, 11.41, 4.75], "O35": [1.03, 6.26, 1.43], "O36": [5.77, 2.05, 1.22], "O37": [2.91, 9.65, 0.79], "O38": [0.55, 5.64, 10.83], "O39": [10.62, 11.47, 8.32], "O40": [3.7, 2.53, 2.79], "O41": [3.81, 9.52, 7.5], "O42": [4.88, 0.26, 3.14], "O43": [10.87, 10.9, 0.81], "O44": [11.3, 9.16, 2.58], "O45": [2.97, 0.24, 9.46], "O46": [2.83, 4.79, 7.46], "O47": [3.2, 2.32, 7.94], "O48": [2.83, 7.27, -0.07], "O49": [8.33, 0.5, 6.56], "O50": [5.54, 6.06, 10.92], "O51": [5.14, 8.74, -0.09], "O52": [2.07, 9.24, 5.57], "O53": [10.55, 3.68, 5.95], "O54": [6.18, 2.53, 3.71], "O55": [4.28, 10.4, 4.9], "O56": [2.76, 7.27, 8.41], "O57": [4.34, 1.89, 10.96], "O58": [8.51, 7.28, 8.47], "O59": [1.81, 7.33, 3.75], "O60": [1.57, 6.69, 6.22], "O61": [5.64, 11.17, 9.85], "O62": [9.91, 10.68, 4.3], "O63": [0.06, 3.0, 11.02], "O64": [4.72, 4.18, 9.17], "O65": [2.75, 4.99, 2.92], "O66": [5.87, 7.0, 4.3], "O67": [11.7, 5.56, 3.37], "O68": [1.82, 3.33, 1.11], "O69": [5.49, 4.56, 5.28], "O70": [2.43, 0.01, 6.89], "O71": [6.23, 3.59, 11.29], "O72": [4.28, 4.17, 0.85], "Si73": [10.28, 3.91, 7.55], "Si74": [9.55, 11.15, 9.48], "Si75": [2.54, 10.13, 11.44], "Si76": [1.23, 6.99, 0.02], "Si77": [10.85, 9.31, 1.02], "Si78": [3.82, 8.29, 0.74], "Si79": [5.73, 7.65, 10.69], "Si80": [1.28, 7.89, 5.18], "Si81": [9.57, 0.42, 5.51], "Si82": [10.37, 9.19, 3.91], "Si83": [8.11, 8.6, 9.3], "Si84": [7.85, 5.89, 7.96], "Si85": [3.59, 8.6, 8.82], "Si86": [5.63, 6.13, 5.65], "Si87": [6.75, 11.07, 8.69], "Si88": [8.7, 7.67, 2.13], "Si89": [5.91, 4.7, 10.13], "Si90": [0.65, 4.19, 10.08], "Si91": [2.87, 6.34, 7.09], "Si92": [5.47, 10.8, 3.89], "Si93": [10.89, 1.11, 7.92], "Si94": [5.82, 7.87, 2.92], "Si95": [3.24, 10.19, 6.12], "Si96": [6.72, 0.65, 6.44], "Si97": [4.03, 0.35, 10.66], "Si98": [0.32, 3.05, 0.6], "Si99": [9.45, 3.27, 4.8], "Si100": [10.43, 5.05, 2.49], "Si101": [5.29, 3.13, 0.09], "Si102": [1.47, 5.98, 2.95], "Si103": [3.26, 3.78, 8.63], "Si104": [3.12, 3.77, 1.92], "Si105": [5.14, 1.8, 2.71], "Si106": [6.44, 3.27, 5.12], "Si107": [11.2, 0.36, 0.21], "Ir108": [2.36, 0.97, 8.18]}}, "gap_in_hse06_ev": 7.48, "gap_in_r2scan_ev": 6.37, "levels": [{"charges": "+1/0", "above_valence_edge_in_hse06_ev": 1.85, "below_conduction_edge_in_hse06_ev": 5.63, "above_valence_edge_in_r2scan_ev": 1.08}, {"charges": "0/−1", "above_valence_edge_in_hse06_ev": 4.23, "below_conduction_edge_in_hse06_ev": 3.24, "above_valence_edge_in_r2scan_ev": 3.52}, {"charges": "−1/−2", "above_valence_edge_in_hse06_ev": 6.44, "below_conduction_edge_in_hse06_ev": 1.04, "above_valence_edge_in_r2scan_ev": 5.51}], "vertical_levels": [{"from_charge": "+1", "to_charge": "0", "above_valence_edge_in_hse06_ev": 4.0, "below_conduction_edge_in_hse06_ev": 3.48}, {"from_charge": "0", "to_charge": "+1", "above_valence_edge_in_hse06_ev": 0.46, "below_conduction_edge_in_hse06_ev": 7.02}, {"from_charge": "0", "to_charge": "−1", "above_valence_edge_in_hse06_ev": 5.34, "below_conduction_edge_in_hse06_ev": 2.14}, {"from_charge": "−1", "to_charge": "0", "above_valence_edge_in_hse06_ev": 3.15, "below_conduction_edge_in_hse06_ev": 4.33}, {"from_charge": "−1", "to_charge": "−2", "above_valence_edge_in_hse06_ev": 7.64, "below_conduction_edge_in_hse06_ev": -0.16, "notes_on_hse06": ["Here it lies within the conduction band."]}, {"from_charge": "−2", "to_charge": "−1", "above_valence_edge_in_hse06_ev": 4.84, "below_conduction_edge_in_hse06_ev": 2.64}], "u_by_charge_in_hse06_ev": {"0": 2.39, "−1": 2.21}, "states_in_hse06": [{"charge": "+1", "unpaired_electrons": 0, "carriers": "on or beside the defect", "lowest_of_the_charges_tried_at_fermi_levels": "below 1.85 eV", "formation_energy_in_r2scan_ev": 8.79, "correction_included_in_hse06_ev": 0.54, "bonds_of_the_added_Ir": "O at 1.80, O at 1.80, O at 1.83, O at 1.91, O at 2.25 Å", "other_minima": [{"uncorrected_energy_over_this_in_hse06_ev": 0.1, "unpaired_electrons": 2}, {"uncorrected_energy_over_this_in_hse06_ev": 0.78, "unpaired_electrons": 4}], "unpaired_electrons_tried_in_either_method": [0, 2, 4], "starts": {"HSE06": 4, "r²SCAN": 16}, "largest_force_ev_per_angstrom": 0.018, "relaxed_positions_of_atoms_that_moved_over_0.15_angstrom": {"O1": [11.35, 1.75, 0.94], "O5": [2.86, 9.45, 10.06], "O7": [5.73, 9.4, 3.4], "O9": [9.38, 8.45, 0.89], "O12": [0.28, 8.08, -0.03], "O13": [6.45, 2.18, 6.31], "O14": [11.37, 4.34, 8.53], "O16": [9.22, 6.11, 2.11], "O17": [9.75, 2.31, 8.03], "O18": [8.0, 3.88, 5.1], "O23": [1.15, 10.86, 11.4], "O25": [0.5, 1.34, 8.65], "O27": [2.16, 3.25, 9.58], "O28": [11.37, 8.64, 4.92], "O29": [9.9, 3.88, 3.37], "O31": [9.98, 0.25, 11.03], "O35": [1.27, 6.15, 1.33], "O38": [0.91, 5.37, 10.73], "O39": [10.57, 11.32, 8.17], "O41": [3.91, 9.64, 7.49], "O43": [10.83, 10.72, 0.58], "O44": [11.36, 9.07, 2.4], "O45": [3.22, 0.21, 9.39], "O46": [2.61, 5.02, 7.71], "O47": [3.36, 2.56, 7.52], "O48": [2.92, 7.34, -0.21], "O49": [8.4, 0.3, 6.5], "O52": [2.22, 9.25, 5.51], "O55": [4.21, 10.8, 5.02], "O56": [2.68, 7.51, 8.36], "O62": [10.0, 10.73, 4.04], "O63": [0.11, 2.82, 11.09], "O64": [4.64, 4.27, 9.28], "O65": [2.67, 4.89, 3.04], "O67": [11.62, 5.77, 3.25], "O68": [1.73, 3.16, 1.27], "O70": [2.09, -0.02, 7.07], "O71": [6.17, 3.7, 11.38], "O72": [4.14, 4.13, 0.88], "Si76": [1.37, 6.86, -0.1], "Si77": [10.86, 9.13, 0.85], "Si82": [10.45, 9.21, 3.74], "Si90": [0.66, 3.92, 10.05], "Si91": [2.81, 6.5, 7.12], "Si93": [10.7, 1.01, 7.78], "Si95": [3.21, 10.33, 6.19], "Si97": [4.19, 0.37, 10.75], "Si104": [3.04, 3.69, 2.02], "Ir108": [2.28, 1.36, 8.38]}}, {"charge": "0", "unpaired_electrons": 3, "carriers": "on or beside the defect", "lowest_of_the_charges_tried_at_fermi_levels": "above 1.85 eV and below 4.23 eV", "formation_energy_in_r2scan_ev": 9.87, "bonds_of_the_added_Ir": "O at 1.86, O at 1.88, O at 1.88, O at 1.88 Å", "atoms_with_most_spin": [{"atom": "Ir108", "spin": 1.87}, {"atom": "O70", "spin": 0.29, "from_the_added_atom_angstrom": 1.9, "bonds": "Si at 1.64, Ir at 1.88 Å"}, {"atom": "O47", "spin": 0.27, "from_the_added_atom_angstrom": 1.9, "bonds": "Si at 1.63, Ir at 1.88 Å"}, {"atom": "O45", "spin": 0.26, "from_the_added_atom_angstrom": 1.9, "bonds": "Si at 1.62, Ir at 1.86 Å"}], "other_minima": [{"uncorrected_energy_over_this_in_hse06_ev": 0.42, "unpaired_electrons": 1}], "unpaired_electrons_tried_in_either_method": [1, 3, 5], "starts": {"HSE06": 3, "r²SCAN": 18}, "largest_force_ev_per_angstrom": 0.025, "relaxed_positions_of_atoms_that_moved_over_0.15_angstrom": {"O2": [6.43, 11.83, 7.42], "O3": [9.11, 4.82, 7.69], "O4": [9.64, 1.73, 4.35], "O5": [2.81, 9.44, 10.06], "O6": [7.52, 0.0, 10.1], "O8": [4.95, 8.2, 9.24], "O17": [10.16, 2.29, 8.18], "O18": [8.02, 3.61, 5.39], "O21": [3.72, 11.34, 11.67], "O25": [0.53, 0.11, 8.74], "O29": [9.59, 4.15, 3.5], "O30": [7.19, 8.0, 10.55], "O31": [10.0, 0.24, 10.93], "O33": [9.29, 9.47, 9.83], "O36": [5.94, 2.16, 1.34], "O39": [9.88, 11.34, 8.08], "O41": [3.65, 9.74, 7.46], "O43": [10.74, 10.9, 0.65], "O45": [2.57, 0.97, 10.07], "O47": [3.37, 2.31, 7.89], "O49": [8.32, 0.73, 6.32], "O50": [5.34, 6.09, 10.78], "O56": [2.7, 7.43, 8.32], "O57": [4.76, 1.82, 11.03], "O61": [5.19, 11.11, 9.54], "O64": [4.84, 4.05, 9.19], "O68": [1.81, 3.21, 1.2], "O70": [2.22, 0.12, 6.56], "O71": [6.31, 3.76, 11.41], "Si74": [9.31, 11.08, 9.56], "Si81": [9.58, 0.46, 5.35], "Si85": [3.52, 8.76, 8.77], "Si87": [6.61, 11.03, 8.78], "Si93": [10.66, 0.76, 7.91], "Si95": [3.12, 10.27, 6.0], "Si97": [3.96, 0.48, 10.76], "Si101": [5.44, 3.19, 0.18], "Ir108": [2.15, 0.93, 8.26]}}, {"charge": "−1", "unpaired_electrons": 2, "carriers": "on or beside the defect", "lowest_of_the_charges_tried_at_fermi_levels": "above 4.23 eV and below 6.44 eV", "formation_energy_in_r2scan_ev": 13.39, "correction_included_in_hse06_ev": 0.27, "bonds_of_the_added_Ir": "O at 1.91, O at 1.91, O at 1.96, O at 1.97 Å", "atoms_with_most_spin": [{"atom": "Ir108", "spin": 1.42}, {"atom": "O70", "spin": 0.22, "from_the_added_atom_angstrom": 1.9, "bonds": "Si at 1.61, Ir at 1.91 Å"}, {"atom": "O45", "spin": 0.14, "from_the_added_atom_angstrom": 1.9, "bonds": "Si at 1.60, Ir at 1.91 Å"}], "unpaired_electrons_tried_in_either_method": [0, 2, 4], "starts": {"HSE06": 1, "r²SCAN": 19}, "largest_force_ev_per_angstrom": 0.009, "relaxed_positions_of_atoms_that_moved_over_0.15_angstrom": {"O2": [6.62, 12.09, 7.6], "O4": [9.72, 1.74, 4.35], "O6": [7.42, -0.05, 10.32], "O8": [4.95, 8.18, 9.21], "O10": [10.75, 0.48, 6.39], "O13": [6.02, 2.22, 6.26], "O17": [10.11, 2.35, 8.16], "O18": [8.04, 3.58, 5.39], "O25": [0.38, 0.03, 8.84], "O28": [11.21, 8.4, 4.95], "O29": [9.58, 4.15, 3.49], "O31": [9.94, 0.24, 10.99], "O34": [6.28, 11.28, 5.13], "O36": [5.89, 2.11, 1.29], "O39": [9.65, 11.53, 8.12], "O41": [3.66, 9.68, 7.39], "O43": [10.76, 10.89, 0.67], "O45": [2.37, 0.98, 10.1], "O47": [3.48, 2.22, 8.0], "O49": [8.2, 0.69, 6.11], "O50": [5.4, 6.09, 10.81], "O52": [1.9, 9.18, 5.57], "O55": [4.0, 10.28, 4.67], "O56": [2.72, 7.38, 8.29], "O57": [4.62, 1.88, 11.0], "O61": [5.08, 11.2, 9.47], "O62": [9.91, 10.69, 4.15], "O68": [1.83, 3.22, 1.22], "O69": [5.58, 4.59, 5.16], "O70": [2.16, 0.1, 6.51], "O71": [6.29, 3.74, 11.39], "Si74": [9.23, 11.13, 9.61], "Si79": [5.62, 7.67, 10.59], "Si81": [9.57, 0.45, 5.32], "Si85": [3.51, 8.73, 8.71], "Si87": [6.56, 11.12, 8.86], "Si93": [10.6, 0.79, 7.98], "Si95": [3.02, 10.25, 5.98], "Si97": [3.8, 0.55, 10.68], "Si103": [3.39, 3.69, 8.6], "Ir108": [2.02, 0.91, 8.23]}}, {"charge": "−2", "unpaired_electrons": 1, "carriers": "on or beside the defect", "lowest_of_the_charges_tried_at_fermi_levels": "above 6.44 eV", "formation_energy_in_r2scan_ev": 18.9, "correction_included_in_hse06_ev": 1.33, "bonds_of_the_added_Ir": "O at 1.96, O at 1.99, O at 1.99, O at 1.99 Å", "atoms_with_most_spin": [{"atom": "Ir108", "spin": 0.75}], "other_minima": [{"uncorrected_energy_over_this_in_hse06_ev": 0.94, "unpaired_electrons": 3}], "unpaired_electrons_tried_in_either_method": [1, 3], "starts": {"HSE06": 2, "r²SCAN": 16}, "largest_force_ev_per_angstrom": 0.025, "relaxed_positions_of_atoms_that_moved_over_0.15_angstrom": {"O1": [11.51, 1.8, 0.64], "O2": [6.46, 11.91, 7.45], "O3": [9.1, 4.83, 7.7], "O4": [9.74, 1.72, 4.4], "O6": [7.35, -0.02, 10.17], "O11": [7.2, 5.17, 9.29], "O13": [6.03, 2.21, 6.24], "O17": [10.25, 2.35, 8.24], "O18": [8.02, 3.58, 5.34], "O21": [3.53, 11.34, 11.42], "O22": [6.97, 9.56, 8.41], "O23": [0.97, 10.57, 11.34], "O25": [0.44, -0.06, 8.97], "O27": [2.32, 4.13, 9.81], "O29": [9.61, 4.13, 3.5], "O31": [9.81, 0.24, 11.02], "O33": [9.21, 9.51, 9.74], "O34": [6.58, 11.38, 4.88], "O38": [0.59, 5.81, 10.74], "O39": [9.72, 11.52, 8.12], "O43": [10.72, 10.96, 0.72], "O45": [2.15, 1.49, 10.43], "O46": [2.94, 4.71, 7.39], "O47": [3.56, 2.24, 8.18], "O49": [8.29, 0.81, 6.3], "O57": [4.65, 1.77, 10.87], "O60": [1.65, 6.6, 6.09], "O61": [4.98, 11.14, 9.44], "O63": [0.08, 3.24, 11.05], "O69": [5.58, 4.59, 5.13], "O70": [2.21, 0.05, 6.76], "O72": [4.24, 4.04, 0.74], "Si74": [9.16, 11.14, 9.56], "Si87": [6.43, 11.07, 8.8], "Si90": [0.75, 4.33, 10.05], "Si93": [10.73, 0.77, 8.06], "Si95": [3.1, 10.27, 6.1], "Si97": [3.55, 0.62, 10.47], "Ir108": [2.14, 0.9, 8.56]}}], "notes_on_the_results": {"warnings": ["HSE06 often shares a hole between two O in silica, as at five of our six sites of Al there, where spin resonance finds it on one."]}}